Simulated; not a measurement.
{"formula": "Ba8Bi4O17", "space_group": "P1", "property": "spin–orbit splittings at the band edges", "method": {"name": "r²SCAN with spin–orbit coupling", "program": "dft", "known_error": "In our tests on 11 semiconductors with no atom heavier than tellurium, r²SCAN's split-off energies were typically 5% under the measured ones (in Carrier and Wei, arXiv:cond-mat/0403409), while its gaps are usually too narrow, and its spin splittings have had only one test against measurement (Sakano et al., arXiv:1205.3005)."}, "notes": ["The bands, and so the gap, were made self-consistent with spin–orbit coupling, with no atom moved.", "Coordinates of k are in the reciprocal axes of the conventional cell.", "The remaining notes are on the crystal's structure and ground state.", "The gap in r²SCAN is typically 20 to 30% too narrow, by our tests."], "structure": {"cell": {"a": 6.281, "b": 6.312, "c": 14.055, "alpha": 102.6, "beta": 102.38, "gamma": 90.25}, "sites": [["Ba", "1a", 0, 0, 0], ["Ba", "1a", 0.0845, 0.6147, 0.1698], ["Ba", "1a", 0.1819, 0.2287, 0.321], ["Ba", "1a", 0.3598, 0.3812, 0.6905], ["Ba", "1a", 0.5073, 0.495, 0.0008], ["Ba", "1a", 0.6472, 0.7251, 0.3207], ["Ba", "1a", 0.7621, 0.3086, 0.4933], ["Ba", "1a", 0.8612, 0.9127, 0.6879], ["Bi", "1a", 0.2684, 0.805, 0.5044], ["Bi", "1a", 0.428, 0.9435, 0.8431], ["Bi", "1a", 0.5946, 0.1034, 0.1624], ["Bi", "1a", 0.9259, 0.4489, 0.8368], ["O", "1a", -0.0025, 0.5995, 0.4333], ["O", "1a", 0.0754, 0.0514, 0.5573], ["O", "1a", 0.0698, 0.5409, 0.987], ["O", "1a", 0.13, 0.6917, 0.8062], ["O", "1a", 0.1727, 0.2149, 0.8156], ["O", "1a", 0.3296, 0.9337, 0.1832], ["O", "1a", 0.4195, 0.3858, 0.1864], ["O", "1a", 0.4231, 0.7881, 0.6467], ["O", "1a", 0.4311, 0.0451, -0.0017], ["O", "1a", 0.4246, 0.0112, 0.4426], ["O", "1a", 0.4478, 0.5578, 0.4385], ["O", "1a", 0.6736, 0.6756, 0.8588], ["O", "1a", 0.7157, 0.1924, 0.8548], ["O", "1a", 0.7522, 0.8179, 0.1253], ["O", "1a", 0.7617, 0.1308, 0.3125], ["O", "1a", 0.783, 0.3551, 0.6841], ["O", "1a", 0.8417, 0.2823, 0.1337]], "relaxed_in": "r²SCAN", "starting_structure": "a calculated one from the Alexandria database"}, "values": {"r²SCAN_gap_without_the_coupling_eV": 1.18, "r²SCAN_gap_with_the_coupling_eV": 1.12, "valence_top_at": "near k = (−0.49, 0.49, 0.07)", "conduction_bottom_at": "near k = (0.5, 0, −0.25)", "valence_spin_splitting_meV": 4, "valence_spin_splitting_coefficient_α_eV_Å": 0.14, "conduction_spin_splitting_meV": 5}, "ground_state": {"method": "r²SCAN", "program": "dft", "energy_above_hull_meV_per_atom": 12, "magnetic_order": "none"}, "notes_on_the_results": {"notes": ["Without the coupling, neither edge is a threefold level that lies clear of the other bands, so no split-off energy is given.", "Spins at the valence edge: the band's two branches lie 3.9 meV apart. The edge lies 0.037 Å⁻¹ from the zone-boundary point k = (0.5, −0.5, 0), where time reversal makes them meet, and under 1 meV higher than the band there. Near that point they part by 2αk, with a linear coefficient α of 0.14 eV Å along [1 −2 0], 0.11 roughly along [2 1 0], and next to nothing at right angles to both. The edge's offset is partly in a direction with less splitting, and parts the levels only as 0.014 Å⁻¹ would at the largest α. The spins circle round the point at right angles to k, in Rashba's pattern. Their component along any one axis makes up at most 61% of their squared length, with each direction of k weighted by its splitting squared. Rashba's pattern makes up 97% of the spins' squared length, with the same weights.", "Spins at the conduction edge: the band's two branches lie 4.7 meV apart. The edge lies 0.117 Å⁻¹ from the zone-boundary point k = (0.5, 0, 0), where time reversal makes them meet, and 3.2 meV lower than the band there. Near that point they part by 2αk, with α of 0.21 eV Å roughly along [3 −1 0] and next to nothing across it. But the edge lies in a direction in which they part far less, so it has been moved by something else, and no linear coefficient describes it."]}, "run_times": {"this_property": ["r²SCAN+SOC single point with band energies (29 atoms, 24 k-points, with a search for the band edges over many further k-points): 3.6 min on 16 vCPUs (AMD EPYC)."]}}